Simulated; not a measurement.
{"formula": "Ta4ZnAlC2", "space_group": "P-6m2", "property": "electric field gradients and quadrupole couplings", "method": {"name": "r²SCAN", "program": "dft", "known_error": "In our tests on 74 crystals, 83 quadrupole couplings of various elements lay typically 10% from the measured ones, and within 25% four times in five, though small ones can be far off."}, "notes": ["The gradients are for atoms at rest. Vzz is the tensor's principal value of largest size. A coupling is the size of eQVzz/h, for the isotope's tabulated quadrupole moment Q (Stone, IAEA, INDC(NDS)-0833, 2021). A site's number counts its element's sites in the structure's order.", "Spin–orbit coupling is left out, which can move the gradients at and beside Ta. In our tests it moved some heavy elements' by next to nothing, and Bi's in Bi₂Se₃ by over half."], "caution": "Some of these results are doubtful; see the notes after them.", "structure": {"cell": {"a": 3.095, "c": 13.777}, "sites": [["Ta", "2g", 0, 0, 0.338], ["Ta", "2h", "1/3", "2/3", 0.1593], ["Zn", "1a", 0, 0, 0], ["Al", "1d", "1/3", "2/3", 0.5], ["C", "2i", "2/3", "1/3", 0.2472]], "relaxed_in": "r²SCAN", "starting_structure": "a calculated one from the Open Quantum Materials Database"}, "values": {"sites": {"Ta1": {"Vzz_1e21_V_per_m2": 10.4, "asymmetry": 0.0, "isotope": "181Ta", "quadrupole_coupling_size_MHz": 796, "highest_NQR_line_MHz": 171}, "Ta2": {"Vzz_1e21_V_per_m2": 11.2, "asymmetry": 0.0, "isotope": "181Ta", "quadrupole_coupling_size_MHz": 856, "highest_NQR_line_MHz": 183}, "Zn": {"Vzz_1e21_V_per_m2": -7.86, "asymmetry": 0.0, "isotope": "67Zn", "quadrupole_coupling_size_MHz": 23.2, "highest_NQR_line_MHz": 6.96}, "Al": {"Vzz_1e21_V_per_m2": -4.05, "asymmetry": 0.0, "Vzz_axis": "along c", "isotope": "27Al", "quadrupole_coupling_size_MHz": 14.3, "highest_NQR_line_MHz": 4.3}, "C": {"Vzz_1e21_V_per_m2": 0.23, "asymmetry": 0.0}}}, "ground_state": {"method": "r²SCAN", "program": "dft", "energy_above_hull_meV_per_atom": 62, "magnetic_order": "none"}, "notes_on_the_results": {"notes": ["By Löwdin's projections, Al's p orbital along the axis of Vzz holds 0.99 electrons, and the two across it 0.68 each on average. These counts move charge from anions to cations, so they compare only between sites with like neighbours, and to about 0.03 electron. In our tests such counts followed large changes of a gradient, but not always those of about 10%.", "At Ta1, Ta2, Zn and C, a coarser mesh of k-points may change the gradient by up to a quarter, or by 0.04 × 10²¹ V/m² where it is small."]}, "run_times": {"this_property": ["r²SCAN single point with electric field gradients (8 atoms, 4,056 k-points): 14 s on 16 vCPUs (AMD EPYC).", "r²SCAN single point with electric field gradients (8 atoms, 2,205 k-points): 27 s on 4 vCPUs (AMD EPYC).", "r²SCAN single point (8 atoms, 1,024 k-points): 18 s on 4 vCPUs (AMD EPYC).", "Together these used 6.7 vCPU-minutes."]}}